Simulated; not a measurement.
{"formula": "MgNi4Al3", "space_group": "R-3m", "property": "relaxed structure and formation energy", "method": {"name": "r²SCAN", "program": "dft", "known_error": "On alloys and other crystals with few anions or none in our tests, it missed measured formation enthalpies by 0.05 eV per atom and volumes by 1.5% on average. Its competing phases and elements may have used any of our builds. Put on one zero, their energies agreed within 0.13 meV per atom in nine of ten, but about one magnetic run in fifty ended in another state."}, "notes": ["A learned potential took the relaxation's first steps, and DFT finished it. No distortion of lower symmetry was looked for, except any that an order of spins or orbitals brings, so the crystal may be unstable against one.", "The hull is built from a list of measured and predicted phases of these elements, in the same method. Most of those were relaxed by a learned potential and then loosely by DFT, which in a few left the potential's cell as it was.", "In our tests the cohesive energies of 22 transition metals missed by 0.4 eV per atom on average, and a compound carries its elements' errors in proportion.", "The states at the Fermi level are averaged over about 0.1 eV.", "A label such as Ni1 counts that element's sites, in the structure's order.", "The formation energy is relative to hcp Mg, ferromagnetic fcc Ni and fcc Al."], "caution": "Some of these results are doubtful; see the notes after them.", "structure": {"cell": {"a": 4.092, "c": 20.101}, "sites": [["Mg", "3a", 0, 0, 0], ["Ni", "6c", 0, 0, 0.1278], ["Ni", "6c", 0, 0, 0.3788], ["Al", "3b", 0, 0, 0.5], ["Al", "6c", 0, 0, 0.2503]], "relaxed_in": "r²SCAN", "before_relaxation": {"source": "a calculated one from the Alexandria database", "space_group": "R-3m", "cell": {"a": 4.132, "c": 20.316}, "sites": [["Mg", "3a", 0, 0, 0], ["Ni", "6c", 0, 0, 0.1282], ["Ni", "6c", 0, 0, 0.379], ["Al", "3b", 0, 0, 0.5], ["Al", "6c", 0, 0, 0.2507]]}}, "values": {"formation_energy_eV_per_atom": -0.54, "energy_above_hull_meV_per_atom": 12, "cohesive_energy_eV_per_atom": 4.43, "band_gap_eV": 0.0, "states_at_fermi_level_per_eV_per_atom": 0.45, "unenhanced_sommerfeld_coefficient_mJ_per_K2_per_mol_of_atoms": 1.05, "density_g_per_cm3": 5.81, "volume_Å3_per_atom": 12.14, "magnetic_order": "none", "dimensions_of_bonding": 3, "is_polar": false, "nearest_neighbours_Å": {"Ni–Al": 2.44, "Mg–Ni": 2.53}, "neighbours": {"Mg": "8 Ni (6 at 2.53 and 2 at 2.57 Å) and 6 Al at 2.89 Å", "Ni1": "7 Al (1 at 2.46, 3 at 2.49 and 3 at 2.53 Å), 1 Mg at 2.57 Å and 6 Ni (3 at 2.83 and 3 at 2.89 Å)", "Ni2": "5 Al (1 at 2.44, 3 at 2.48 and 1 at 2.58 Å), 3 Mg at 2.53 Å and 3 Ni at 2.89 Å", "Al1": "8 Ni (2 at 2.44 and 6 at 2.49 Å) and 6 Al at 2.90 Å", "Al2": "8 Ni at 2.46 to 2.58 Å, 3 Mg at 2.89 Å and 3 Al at 2.90 Å"}, "lowest_mixture_of_other_formulas": [{"formula": "NiAl", "space_group": "Pm-3m", "share_of_atoms": 0.625, "formation_energy_eV_per_atom": -0.676, "structure_is_from": "the Materials Project"}, {"formula": "Mg2Ni3Al", "space_group": "P6_3/mmc", "share_of_atoms": 0.375, "formation_energy_eV_per_atom": -0.345, "structure_is_from": "OQMD"}], "energy_above_that_mixture_meV_per_atom": 12}, "notes_on_the_results": {"notes": ["Another structure of this formula, one built by analogy with a form of Ni₄GaAl₃, in space group P4/mmm, lies 9 meV per atom below the crystal. That structure has a formation energy of −0.549 eV per atom and 12.2 Å³ per atom, and is listed with 8 atoms in its primitive cell. On its own mesh of k-points, that structure's gap is zero in r²SCAN.", "The relaxed crystal is itself among the listed phases, one from Alexandria.", "No lower state came from starting with parallel or opposed spins."]}, "run_times": {"relaxation_and_ground_state": ["The learned potential PET-OMat, first guess at the structure, which DFT may not use (8 atoms): 10 s on 4 vCPUs (AMD EPYC).", "r²SCAN single point, 11 runs: from 5 s (8 atoms, 392 k-points, spin-polarised, light settings) to 16 s (8 atoms, 864 k-points) on 4 vCPUs, summing to 1.9 min.", "r²SCAN relaxation (8 atoms, 500 k-points, 5 steps): 9 s on 4 vCPUs (AMD EPYC).", "r²SCAN single point with band energies (8 atoms, 500 k-points, bands at 213 k-points): 10 s on 4 vCPUs (AMD EPYC 9R45).", "Together these used 9.3 vCPU-minutes."]}}